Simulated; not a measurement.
{"formula": "Ca3In2As4", "space_group": "Pnnm", "property": "point defect", "of": {"defect": "O on As's site", "site": ["As", "4g", 0.2576, 0.5708, 0]}, "method": {"name": "HSE06 supercell at one k-point, with the atoms held where r²SCAN+rVV10 left them after a search in PBEsol, and corrected for its size", "program": "VASP 6.6.1, with our DFT code for the band gap and the permittivities, and pydefect 0.10.1 for the correction"}, "notes": ["Charges from +1 to −1 were calculated, in a supercell of 72 atoms whose images lie 10.9 Å apart. There, at one mean-value k-point, away from Γ, VASP relaxed twelve defect structures with PBEsol, and then, with r²SCAN+rVV10, the best at each charge that the defect held. A relaxation stops, often at its first step in the second functional, once it is predicted to gain under 4 meV more in the first or 8 meV in the second, and that gain is counted. One that runs out of steps may have up to 50 meV left. The size correction (after Kumagai and Oba) uses a static permittivity of 16 to 24 by axis. Of two sites it is on the one that is lowest at a charge of +1, by 0.77 eV in PBEsol. Its other charges were started only there, and on another site its levels may differ.", "Only the nearest neighbours are listed, so longer bonds may be left out."], "caution": "Some of these results are doubtful; see the notes after them.", "values": {"host_band_gap_eV": 0.88}, "structure": {"cell": {"a": 6.606, "b": 16.095, "c": 4.314}, "sites": [["Ca", "2a", 0, 0, 0], ["Ca", "4g", 0.2779, 0.1954, 0], ["In", "4g", 0.14, 0.4117, 0], ["As", "4g", 0.2289, 0.827, 0], ["As", "4g", 0.2576, 0.5708, 0]], "relaxed_in": "r²SCAN+rVV10", "starting_structure": "a calculated one from the Materials Project"}, "ground_state": {"method": "r²SCAN+rVV10", "program": "our DFT code", "energy_above_hull_meV_per_atom": 0, "magnetic_order": "none"}, "notes_on_the_results": {"notes": ["VASP then ran HSE06 on four of the defect's structures and on the perfect cell, with the atoms held. Those are the states that were stable in r²SCAN or might become so, and the hybrid hasn't tested any other charge. The valence-band top is the perfect cell's highest level, moved by r²SCAN's step from its k-point to the true top, and the gap of 0.9 eV is HSE06's by our DFT code.", "As the Fermi level rises through the gap, the defect's charge seems to go from +1 to −1. (+1/−1) isn't settled: at a charge of 0, the study in r²SCAN, with self-interaction taken out, traps its electron, and the hybrid binds it less than that study does, and by under 0.6 eV if at all, on a structure from that study. Whatever that state's energy, the charges +1 and −1 cross 0.57 eV above the valence-band top and 0.31 eV below the conduction-band bottom, so the donor level is at least that deep. The charge of −1 may not be stable at all, since the state at a charge of 0 may lie lower.", "Counting from the valence-band top, the study from r²SCAN+rVV10's energies, in the same gap, has (+1/0) at 0.47 eV; (0/−1) at 0.49 eV.", "At a charge of +1, it has 2 In at 2.24 to 2.32 Å and 2 Ca at 2.42 Å, where As had 2 In at 2.64 to 2.68 Å and 4 Ca at 2.92 to 2.95 Å (of which 2 Ca are now 3.59 Å away), and lies 0.7 Å off the site. At a charge of −1, it has 1 In at 2.11 Å and 2 Ca at 2.18 Å, where As had 2 In at 2.64 to 2.68 Å and 4 Ca at 2.92 to 2.95 Å (of which 2 Ca are now 3.66 Å away and 1 In is now 3.25 Å away), and lies 1.1 Å off the site.", "These further numbers aren't settled. A state at a charge of 0 isn't counted, since a carrier is bound less than in r²SCAN with its self-interaction taken out. If it is counted, then by HSE06's own states, at +1, 0 and −1, the metastable (+1/0) lies 0.29 eV below the conduction-band bottom.", "The remaining notes are on the crystal's structure and ground state.", "Learned potentials relaxed some other structures of this formula and put them higher, and DFT didn't calculate them, so one may still be lower.", "At its size, the gap in r²SCAN+rVV10 is typically 20 to 40% too narrow, by our tests, and can be under half the real one."], "on_the_method": {"known_error": "Twenty donors' levels were 0.13 eV from measured ones on average, but the eight deeper than 0.1 eV were 0.3 off and the worst 1.2."}}, "run_times": {"this_property": ["Our DFT code, r²SCAN single point, 2 runs (18 atoms): 15 s (24 k-points) and 22 s (84 k-points) on 4 vCPUs (AMD EPYC).", "Our DFT code, r²SCAN single point with band energies (18 atoms, 48 k-points, bands at 90 k-points): 24 s on 16 vCPUs (AMD EPYC).", "Our DFT code, r²SCAN single point with band energies (18 atoms, 48 k-points, bands at 4 k-points): 20 s on 4 vCPUs (AMD EPYC).", "Our DFT code, HSE06 single point with band energies (18 atoms, 32 k-points, bands at 1 k-point): 1.9 min on 32 vCPUs (Intel Xeon).", "Our DFT code, r²SCAN single point with band energies (18 atoms, 64 k-points, bands at 4 k-points): 21 s on 4 vCPUs (AMD EPYC).", "Our DFT code, r²SCAN DFPT Γ-point phonons, permittivity and Born charges with their ground state (18 atoms, 84 k-points, further k-points of its own for the field's response): 8.8 min on 16 vCPUs (Intel Xeon).", "pydefect, finite-size charge corrections, 19 runs: 2 to 4 s each on 4 vCPUs, summing to 45 s.", "Its runs, timed or not, include those on the perfect crystal, and the semilocal search for the defect's structures."]}}